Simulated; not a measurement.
{"formula": "Ru2SeS3", "space_group": "P2_1", "property": "core-level binding energy in X-ray photoemission", "of": {"line": "S 2p3/2"}, "method": {"name": "HSE06 without the valence electrons' spin–orbit coupling, with a core electron taken out of one atom in a supercell of 48 atoms, and the valence electrons relaxed (ΔSCF)", "program": "dft", "known_error": "In our tests without moments, this calculation in HSE06 missed 25 measured lines of B to Ti by 0.45 eV on average, mostly on the low side."}, "notes": ["The hole leaves the supercell charged. The DFT code adds 0.15 eV for its periodic images, with the electrons' permittivity of 14.8 to 15.2 that it gives in r²SCAN.", "Counted from the valence band's top, an energy tells as much of that top as of the atom's charge, and a spectrum that is counted from the Fermi level would lie higher.", "The sites of S are numbered as the structure lists them, and a value without a site is the mean over its atoms.", "The energies are the calculation's own, with no measured line to set their scale. In the supercell, the DFT code's search for a lower state of the electrons was off. Satellites, vibrations and surfaces are left out."], "structure": {"cell": {"a": 5.72, "b": 5.721, "c": 5.724, "beta": 90.69}, "sites": [["Ru", "2a", -0.0001, 0, 0.2594], ["Ru", "2a", 0.4925, 0.5082, 0.2515], ["Se", "2a", 0.1172, 0.8889, 0.8667], ["S", "2a", 0.1155, 0.6205, 0.3681], ["S", "2a", 0.3869, 0.1188, 0.3642], ["S", "2a", 0.3878, 0.3928, 0.8591]], "relaxed_in": "r²SCAN", "starting_structure": "a calculated one from the Materials Project"}, "values": {"binding_energy_from_the_valence_band_top_eV": 161.43, "binding_energy_from_the_valence_band_top_by_site_eV": {"S1": 161.33, "S2": 161.47, "S3": 161.47}, "counted_from": "the valence band's top"}, "ground_state": {"method": "r²SCAN", "program": "dft", "energy_above_hull_meV_per_atom": 25, "magnetic_order": "none"}, "notes_on_the_results": {"notes": ["The same calculation in plain r²SCAN gives a mean of 163.83 eV. Part of that difference is the core's own, and alike in all of the element's crystals.", "The remaining notes are on the crystal's structure and ground state.", "At its size, the gap in r²SCAN is typically 20 to 40% too narrow, by our tests, and can be under half the real one."]}, "run_times": {"this_property": ["HSE06 single point (12 atoms, 64 k-points): 25 s on 16 vCPUs (AMD EPYC).", "r²SCAN DFPT permittivity and Born charges with their ground state (12 atoms, 180 k-points, further k-points of its own for the field's response): 41 s on 16 vCPUs (AMD EPYC).", "pydefect, image-charge correction: 2 s on 4 vCPUs (AMD EPYC).", "HSE06 ΔSCF core-level binding energy from a ground state and a spin-polarised core-hole run, 3 runs (48 atoms, 16 k-points): 41 to 57 min each on 32 vCPUs, summing to 2.5 h.", "r²SCAN single point (12 atoms, 64 k-points): 12 s on 4 vCPUs (AMD EPYC).", "r²SCAN ΔSCF core-level binding energy from a ground state and a spin-polarised core-hole run, 3 runs (48 atoms, 16 k-points): 1.9 to 2.1 min each on 16 vCPUs (AMD EPYC), summing to 6.0 min.", "Together these used 82 vCPU-hours."]}}